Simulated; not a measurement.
{"formula": "La4SiAs2S", "space_group": "P2/m", "property": "electric field gradients and quadrupole couplings", "method": {"name": "r²SCAN+rVV10", "program": "dft", "known_error": "In our tests on 74 crystals, 83 quadrupole couplings of various elements lay typically 10% from the measured ones, and within 25% four times in five, though small ones can be far off."}, "notes": ["The gradients are for atoms at rest. Vzz is the tensor's principal value of largest size. A coupling is the size of eQVzz/h, for the isotope's tabulated quadrupole moment Q (Stone, IAEA, INDC(NDS)-0833, 2021). A site's number counts its element's sites in the structure's order."], "caution": "Some of these results are doubtful; see the notes after them.", "values": {"sites": {"La1": {"Vzz_1e21_V_per_m2": -6.26, "asymmetry": 0.07, "isotope": "139La", "quadrupole_coupling_size_MHz": 31.2, "highest_NQR_line_MHz": 6.68}, "La2": {"Vzz_1e21_V_per_m2": 5.21, "asymmetry": 0.07, "isotope": "139La", "quadrupole_coupling_size_MHz": 25.9, "highest_NQR_line_MHz": 5.56}, "Si": {"Vzz_1e21_V_per_m2": 0.67, "asymmetry": 0.98}, "As1": {"Vzz_1e21_V_per_m2": 1.01, "asymmetry": 0.29, "Vzz_axis": "at 46° to its shortest bond (to La)", "isotope": "75As", "quadrupole_coupling_size_MHz": 7.63, "highest_NQR_line_MHz": 3.87}, "As2": {"Vzz_1e21_V_per_m2": 1.15, "asymmetry": 0.98, "isotope": "75As", "quadrupole_coupling_size_MHz": 8.67, "highest_NQR_line_MHz": 4.98}, "S": {"Vzz_1e21_V_per_m2": -0.91, "asymmetry": 0.63, "isotope": "33S", "quadrupole_coupling_size_MHz": 1.53, "highest_NQR_line_MHz": 0.813}}}, "structure": {"cell": {"a": 7.495, "b": 4.322, "c": 7.503, "beta": 109.38}, "sites": [["La", "2m", 0.2477, 0, 0.7504], ["La", "2n", 0.2502, 0.5, 0.249], ["Si", "1a", 0, 0, 0], ["As", "1f", 0, 0.5, 0.5], ["As", "1g", 0.5, 0, 0.5], ["S", "1e", 0.5, 0.5, 0]], "relaxed_in": "r²SCAN+rVV10", "starting_structure": "a calculated one from the Alexandria database"}, "ground_state": {"method": "r²SCAN+rVV10", "program": "dft", "energy_above_hull_meV_per_atom": 46, "magnetic_order": "none"}, "notes_on_the_results": {"notes": ["By Löwdin's projections, As1's p orbital along the axis of Vzz holds 1.32 electrons, and the two across it 1.32 each on average; As2's p orbital along the axis of Vzz holds 1.31 electrons, and the two across it 1.31 each on average. These counts move charge from anions to cations, so they compare only between sites with like neighbours, and to about 0.03 electron. In our tests an imbalance of under 0.2 electron followed the gradient poorly.", "At La1, La2, Si and S, a coarser mesh of k-points may change the gradient by up to a quarter, or by 0.04 × 10²¹ V/m² where it is small.", "Where the asymmetry is near 1, Vzz's sign and axis say little."]}, "run_times": {"this_property": ["r²SCAN+rVV10 single point with electric field gradients, 2 runs (8 atoms): 17 s (864 k-points) and 29 s (1,760 k-points) on 16 vCPUs (AMD EPYC).", "r²SCAN+rVV10 single point (8 atoms, 384 k-points): 16 s on 16 vCPUs (AMD EPYC).", "Together these used 17 vCPU-minutes."]}}